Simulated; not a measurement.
{"formula": "MgGa2I8", "space_group": "C2/m", "property": "relaxed structure and formation energy", "method": {"name": "r²SCAN+rVV10", "program": "our DFT code", "known_error": "On crystals of molecules or chains in our tests, it missed measured formation enthalpies by 0.07 eV per atom and volumes by 3% on average. Its competing phases and elements may have used any of our builds. Put on one zero, their energies agreed within 0.13 meV per atom in nine of ten, but about one magnetic run in fifty ended in another state."}, "notes": ["A learned potential took the relaxation's first steps, and DFT finished it. No distortion of lower symmetry was looked for, except any that an order of spins or orbitals brings, so the crystal may be unstable against one.", "The values with spin–orbit coupling rest on a further run, with no atom moved. All the others leave it out. In our tests on six compounds, our DFT code and VASP differed by 0.01 eV per atom on average in the coupling's effect on the formation energy.", "The hull is built from a list of measured and predicted phases of these elements, in the same method. Most of those were relaxed by a learned potential and then loosely by DFT, which in a few left the potential's cell as it was.", "A label such as I1 counts that element's sites, in the structure's order.", "The formation energy is relative to hcp Mg, α-Ga and solid I₂.", "The gap of a halide in r²SCAN+rVV10 is typically 25 to 35% too narrow, by our tests.", "With spin–orbit coupling a gap in r²SCAN+rVV10 is usually too narrow, so it needn't be nearer the real one than the gap without."], "caution": "Some of these results are doubtful; see the notes after them.", "structure": {"cell": {"a": 14.522, "b": 8.681, "c": 6.84, "beta": 91.89}, "sites": [["Mg", "2a", 0, 0, 0], ["Ga", "4i", 0.1743, 0, 0.6172], ["I", "4i", 0.1755, 0, 0.2423], ["I", "4i", 0.3397, 0, 0.7384], ["I", "8j", 0.0831, 0.2309, 0.7559]], "relaxed_in": "r²SCAN+rVV10", "before_relaxation": {"source": "a calculated one from the Open Quantum Materials Database", "space_group": "C2/m", "cell": {"a": 13.281, "b": 11.371, "c": 6.972, "beta": 95.9}, "sites": [["Mg", "2a", 0, 0, 0], ["Ga", "4i", 0.1982, 0, 0.6529], ["I", "4i", 0.1937, 0, 0.2788], ["I", "4i", 0.3833, 0, 0.7861], ["I", "8j", 0.0975, 0.178, 0.7796]]}}, "values": {"formation_energy_eV_per_atom": -0.722, "energy_above_hull_meV_per_atom": 6, "cohesive_energy_eV_per_atom": 2.5, "band_gap_eV": 2.15, "gap_is_direct": false, "least_direct_gap_eV": 2.23, "density_g_per_cm3": 4.54, "volume_Å3_per_atom": 39.17, "magnetic_order": "none", "formation_energy_with_spin_orbit_eV_per_atom": -0.709, "band_gap_with_spin_orbit_eV": 1.87, "least_direct_gap_with_spin_orbit_eV": 2.0, "dimensions_of_bonding": 1, "is_polar": false, "nearest_neighbours_Å": {"Ga–I": 2.51, "Mg–I": 2.9}, "neighbours": {"Mg": "6 I (4 at 2.90 and 2 at 2.99 Å) [MgI₆ octahedron]", "Ga": "4 I (1 at 2.51, 1 at 2.57 and 2 at 2.60 Å) [GaI₄ tetrahedron, angles 101 to 113°]", "I1": "1 Ga at 2.57 Å and 1 Mg at 2.99 Å", "I2": "1 Ga at 2.51 Å", "I3": "1 Ga at 2.60 Å and 1 Mg at 2.90 Å"}, "shortest_distances_of_other_pairs_Å": {"Mg–Ga": 3.7}, "lowest_mixture_of_other_formulas": [{"formula": "GaI3", "space_group": "P2_1/c", "share_of_atoms": 0.727, "formation_energy_eV_per_atom": -0.543, "structure_is_from": "the Materials Project"}, {"formula": "MgI2", "space_group": "P-3m1", "share_of_atoms": 0.273, "formation_energy_eV_per_atom": -1.223, "structure_is_from": "the Materials Project"}], "energy_above_that_mixture_meV_per_atom": 6}, "notes_on_the_results": {"notes": ["The crystal's relaxation moved far from the starting structure.", "Through its 6 I, Mg shares edges with 2 Ga, and corners with 2 Ga. Through its 4 I, Ga shares an edge with 1 Mg, and a corner with 1 Mg.", "The strongest bonds, judged by their lengths, form chains, and the shortest contact between those is I–I at 4.21 Å.", "Another structure of this formula, one from OQMD in space group C2/m too, lies 2 meV per atom above the crystal, which counts as a tie, and its volume is about 3% larger.", "No moments survive from a start with parallel spins.", "The band gap is indirect, from a point near k = (0.31, 0, 0.08) to a point near k = (0, 0, 0.42). The least direct gap lies at a point near k = (0.02, 0, 0.42). Here k is in the reciprocal axes of the conventional cell."]}, "run_times": {"relaxation_and_ground_state": ["The learned potential PET-MAD, first guess at the structure, which DFT may not use (11 atoms): 10 s on 4 vCPUs (AMD EPYC).", "Our DFT code, r²SCAN+rVV10 single point, 2 runs (11 atoms): 20 s (24 k-points, spin-polarised) and 29 s (18 k-points) on 4 vCPUs (Intel Xeon).", "Our DFT code, r²SCAN+rVV10 relaxation, 3 runs (11 atoms): from 5 s (24 k-points, 2 steps) to 13 s (24 k-points, 10 steps) on 16 vCPUs (AMD EPYC), summing to 27 s.", "Our DFT code, r²SCAN+rVV10 single point with band energies (11 atoms, 24 k-points, bands at 67 k-points): 11 s on 16 vCPUs (AMD EPYC).", "Our DFT code, r²SCAN+rVV10 single point with band energies, 2 runs (11 atoms, 24 k-points): 22 s (bands at 16 k-points) and 40 s (bands at 15 k-points) on 4 vCPUs (Intel Xeon).", "Our DFT code, r²SCAN+rVV10+SOC single point with band energies, 2 runs (11 atoms, 18 k-points): 12 s (with a search for the band edges over many further k-points) and 14 s (bands at 12 k-points) on 16 vCPUs (AMD EPYC).", "Together these used 25 vCPU-minutes."]}}